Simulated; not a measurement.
{"formula": "LaHBr2", "space_group": "P6_3/mmc", "property": "infrared spectrum", "method": {"name": "r²SCAN+rVV10, from the harmonic vibrations at Γ and the Born charges, with the response to a field in r²SCAN", "program": "dft", "known_error": "In our tests of r²SCAN on 200 measured infrared and Raman lines of 41 crystals, half of the frequencies were within 1.6% and nine in ten within 7%, soft ones worst, but no intensity was compared with a measurement."}, "notes": ["Only a few kinds of bond are examined in naming a mode's motion, so it may also stretch others.", "The lines are at their harmonic, transverse frequencies. Stability away from Γ wasn't calculated. Intensities are areas, averaged over directions and for a mole of the formula as it's written. A relative one has the largest as 100, and is null where symmetry forbids the line. Brackets give the direction of the field that is absorbed. Only the main shares of the kinetic energy are given.", "The remaining notes are on the crystal's structure and ground state.", "The gap of a halide in r²SCAN+rVV10 is typically 25 to 35% too narrow, by our tests."], "caution": "Some of these results are doubtful; see the notes after them.", "structure": {"cell": {"a": 4.096, "c": 13.96}, "sites": [["La", "2b", 0, 0, 0.25], ["H", "2c", "1/3", "2/3", 0.25], ["Br", "4f", "1/3", "2/3", 0.6103]], "relaxed_in": "r²SCAN+rVV10", "starting_structure": "a calculated one from the Materials Project"}, "values": {"infrared_active_lines": 4, "strongest_line_cm-1": 1019, "its_intensity_km_per_mol": 3891, "total_intensity_km_per_mol": 4254, "highest_polar_longitudinal_frequency_cm-1": 1124, "lines": [{"frequency_cm-1": 19, "symmetry": "E2g", "relative_intensity": null, "raman_active": true, "kinetic_energy": "Br 51%, La 48%"}, {"frequency_cm-1": 37, "symmetry": "B1g", "relative_intensity": null, "raman_active": false, "kinetic_energy": "Br 51%, La 49%"}, {"frequency_cm-1": 93, "symmetry": "E2u", "relative_intensity": null, "raman_active": false, "kinetic_energy": "Br 100%"}, {"frequency_cm-1": 97, "symmetry": "E1g", "relative_intensity": null, "raman_active": true, "kinetic_energy": "Br 100%"}, {"frequency_cm-1": 131, "symmetry": "E1u (⊥ c)", "relative_intensity": 6, "raman_active": false, "kinetic_energy": "La 53%, Br 47%"}, {"frequency_cm-1": 132, "symmetry": "E2g", "relative_intensity": null, "raman_active": true, "kinetic_energy": "La 51%, Br 49%"}, {"frequency_cm-1": 141, "symmetry": "B2u", "relative_intensity": null, "raman_active": false, "kinetic_energy": "Br 100%"}, {"frequency_cm-1": 149, "symmetry": "A1g", "relative_intensity": null, "raman_active": true, "kinetic_energy": "Br 100%"}, {"frequency_cm-1": 184, "symmetry": "A2u (∥ c)", "relative_intensity": 1, "raman_active": false, "kinetic_energy": "La 53%, Br 47%"}, {"frequency_cm-1": 202, "symmetry": "B1g", "relative_intensity": null, "raman_active": false, "kinetic_energy": "La 50%, Br 49%"}, {"frequency_cm-1": 760, "symmetry": "A2u (∥ c)", "relative_intensity": 3, "raman_active": false, "kinetic_energy": "H 99%"}, {"frequency_cm-1": 770, "symmetry": "B1g", "relative_intensity": null, "raman_active": false, "kinetic_energy": "H 99%"}, {"frequency_cm-1": 1019, "symmetry": "E1u (⊥ c)", "relative_intensity": 100, "raman_active": false, "kinetic_energy": "H 100%", "motion": "stretches La–H"}, {"frequency_cm-1": 1019, "symmetry": "E2g", "relative_intensity": null, "raman_active": true, "kinetic_energy": "H 100%", "motion": "stretches La–H"}]}, "ground_state": {"method": "r²SCAN+rVV10", "program": "dft", "energy_above_hull_meV_per_atom": 0, "magnetic_order": "none"}, "notes_on_the_results": {"notes": ["By symmetry, the optical modes are A1g + E1g + 3E2g, seen in Raman spectra alone; 2A2u + 2E1u, seen in infrared spectra alone; and 3B1g + B2u + E2u, seen in neither.", "The Born charges, as means over directions and each element's atoms, are 3.31 for La, −1.04 for H and −1.13 for Br. A line's dipole needn't follow from the mean Born charges, since their principal values run from 2.09 to 3.91 for La and from −1.40 to −0.32 for H.", "The lowest vibration at Γ, at 19 cm⁻¹, is too near zero to tell whether the crystal would distort."]}, "run_times": {"this_property": ["r²SCAN+rVV10 finite-difference Γ-point phonons with their ground state (8 atoms, 72 k-points): 43 s on 4 vCPUs (Intel Xeon 6975P-C).", "r²SCAN DFPT permittivity and Born charges with their ground state (8 atoms, 72 k-points, further k-points of its own for the field's response): 17 s on 4 vCPUs (Intel Xeon Platinum 8488C).", "Together these used 4.0 vCPU-minutes."]}}